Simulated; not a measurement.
{"formula": "HfZrCu", "space_group": "P4/mmm", "property": "electric field gradients and quadrupole couplings", "method": {"name": "r²SCAN", "program": "dft", "known_error": "In our tests on 74 crystals, 83 quadrupole couplings of various elements lay typically 10% from the measured ones, and within 25% four times in five, though small ones can be far off."}, "notes": ["The gradients are for atoms at rest. Vzz is the tensor's principal value of largest size. A coupling is the size of eQVzz/h, for the isotope's tabulated quadrupole moment Q (Stone, IAEA, INDC(NDS)-0833, 2021). A site's number counts its element's sites in the structure's order.", "Spin–orbit coupling is left out, which can move the gradients at and beside Hf. In our tests it moved some heavy elements' by next to nothing, and Bi's in Bi₂Se₃ by over half."], "caution": "Some of these results are doubtful; see the notes after them.", "structure": {"cell": {"a": 3.187, "c": 11.176}, "sites": [["Hf", "2g", 0, 0, 0.3475], ["Zr", "2h", 0.5, 0.5, 0.1573], ["Cu", "1a", 0, 0, 0], ["Cu", "1d", 0.5, 0.5, 0.5]], "relaxed_in": "r²SCAN", "starting_structure": "a calculated one from the Open Quantum Materials Database"}, "values": {"sites": {"Hf": {"Vzz_1e21_V_per_m2": null}, "Zr": {"Vzz_1e21_V_per_m2": -1.46, "asymmetry": 0.0, "isotope": "91Zr", "quadrupole_coupling_size_MHz": 6.23, "highest_NQR_line_MHz": 1.87}, "Cu1": {"Vzz_1e21_V_per_m2": -3.51, "asymmetry": 0.0, "Vzz_axis": "along c", "isotope": "63Cu", "quadrupole_coupling_size_MHz": 18.7, "highest_NQR_line_MHz": 9.33}, "Cu2": {"Vzz_1e21_V_per_m2": -3.62, "asymmetry": 0.0, "Vzz_axis": "along c", "isotope": "63Cu", "quadrupole_coupling_size_MHz": 19.2, "highest_NQR_line_MHz": 9.62}}}, "ground_state": {"method": "r²SCAN", "program": "dft", "energy_above_hull_meV_per_atom": 0, "magnetic_order": "none"}, "notes_on_the_results": {"notes": ["In 10²¹ V/m², Vzz comes out as +0.12 (asymmetry 0.00) at Hf. That isn't given as a value, since it changes much with the k-points.", "By Löwdin's projections, Cu1's d orbitals hold 9.68 electrons, and dxy + dx²−y² − (dxz + dyz)/2 − dz² is −0.02, with z along the axis of Vzz; Cu2's d orbitals hold 9.65 electrons, and dxy + dx²−y² − (dxz + dyz)/2 − dz² is −0.02, with z along the axis of Vzz. These counts move charge from anions to cations, so they compare only between sites with like neighbours, and to about 0.03 electron. A positive imbalance makes Vzz more positive, but uneven p orbitals, which aren't counted, often outweigh it.", "At Zr, a coarser mesh of k-points may change the gradient by up to a quarter, or by 0.04 × 10²¹ V/m² where it is small."]}, "run_times": {"this_property": ["r²SCAN single point with electric field gradients (6 atoms, 3,240 k-points): 19 s on 16 vCPUs (AMD EPYC).", "r²SCAN single point with electric field gradients (6 atoms, 1,568 k-points): 30 s on 4 vCPUs (AMD EPYC).", "r²SCAN single point (6 atoms, 726 k-points): 16 s on 4 vCPUs (AMD EPYC).", "Together these used 8.1 vCPU-minutes."]}}